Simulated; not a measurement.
{"formula": "V4MnRu", "space_group": "P4/mmm", "property": "altermagnetism and spin splitting", "method": {"name": "r²SCAN", "program": "dft", "known_error": "Its classing of a given order agreed with a second analysis for all 137 antiferromagnets in our tests, so it is as sure as the calculated order and structure."}, "notes": ["The remaining notes are on the crystal's structure and ground state.", "r²SCAN can give a metal moments that are too large, or that the real one lacks, and can choose the wrong order."], "values": {"is_altermagnet": false, "largest_spin_moment_within_a_sphere_μB": 2.29}, "structure": {"cell": {"a": 2.956, "c": 8.99}, "sites": [["V", "2g", 0, 0, 0.3306], ["V", "2h", 0.5, 0.5, 0.1639], ["Mn", "1a", 0, 0, 0], ["Ru", "1d", 0.5, 0.5, 0.5]], "relaxed_in": "r²SCAN", "starting_structure": "a calculated one from the Open Quantum Materials Database"}, "ground_state": {"method": "r²SCAN", "program": "dft", "energy_above_hull_meV_per_atom": 27, "magnetic_order": "antiferromagnetic"}, "notes_on_the_results": {"notes": ["In the calculated order, spins are opposed in all of the Mn–V2 pairs at 2.56 Å and in none of the V2–V2 pairs at 2.95 Å. An element's sites are numbered as they come in the structure. The real crystal's pattern can be another.", "It isn't an altermagnet, since a translation takes one spin's atoms to the other's, which makes the two spins' bands the same at every k-point. None of the orders that were searched is one."]}}